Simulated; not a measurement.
{"formula": "C10H11Cl4CuN3", "space_group": "P-1", "property": "orbital make-up of the electronic states", "method": {"name": "r²SCAN+rVV10, with Löwdin's projections of the states", "program": "our DFT code", "known_error": "In our tests on 61 crystals, our DFT code and VASP agreed within 0.05 eV on a centre and 1 point on a share nine times in ten, but another choice of orbitals often changes a share by 10 to 60% of itself, and typically moves a centre by 0.1 eV, or by 0.3 for an early metal's d and 0.7 for a metal's p."}, "notes": ["Our DFT code projects the states on free atoms' orbitals, made orthogonal by Löwdin's method, and our own script averages over energy, so counts and shares are approximate.", "A shell's centre is the mean energy of the middle 80% of its filled states, over all its element's atoms, and its marks are the means around their 10% and 90% points. Its count includes its share of the bonds, so a formally empty shell has one too.", "Energies are from the valence-band top, and states are counted down to −12 eV. A shell may have gaps between its marks, so its centre is a mean and needn't be a level. Weight in a distant band can pull a mark far out, and the centre too.", "The shares of the highest filled and the lowest empty state are means over any states that are degenerate with them. Those within 0.3 eV can differ, since a flatter band nearby can outweigh that state.", "The rest of the states lies in shells that aren't named, such as most elements' outer s, or in no orbital, as between the atoms. Most metals' empty p shells aren't projected on, so their neighbours' counts and shares take in part of that weight.", "The remaining notes are on the crystal's structure and ground state.", "r²SCAN binds monovalent Cu in halides too weakly against divalent Cu and the metal, by 0.3 to 0.5 eV for each Cu atom in our tests against measurement. So it makes the real CuCl, CuBr and CuI unstable, and halides with less Cu too stable.", "Without a U, the gap in r²SCAN+rVV10 of a compound with moments on an open d shell can be several times too narrow.", "r²SCAN+rVV10 can choose the wrong magnetic order, or give one to a crystal that really has none."], "caution": "Some of these results are doubtful; see the notes after them.", "structure": {"cell": {"a": 7.236, "b": 8.887, "c": 11.811, "alpha": 109.39, "beta": 95.25, "gamma": 107.03}, "sites": [["Cu", "2i", 0.196, 0.0073, 0.2679], ["C", "2i", 0.0869, 0.5868, 0.7813], ["C", "2i", 0.1127, 0.7507, 0.8548], ["C", "2i", 0.135, 0.5558, 0.6657], ["C", "2i", 0.2108, 0.6881, 0.6278], ["C", "2i", 0.2351, 0.853, 0.7053], ["C", "2i", 0.3741, 0.5053, 0.1447], ["C", "2i", 0.3802, 0.6159, 0.0833], ["C", "2i", 0.4063, 0.1525, 0.7394], ["C", "2i", 0.4772, 0.5705, 0.2635], ["C", "2i", 0.4896, 0.7864, 0.1399], ["N", "2i", 0.1826, 0.878, 0.8149], ["N", "2i", 0.3016, 0.9863, 0.6687], ["N", "2i", 0.4152, 0.2626, 0.6825], ["H", "2i", 0.0284, 0.4834, 0.8117], ["H", "2i", 0.0781, 0.7884, 0.9451], ["H", "2i", 0.1144, 0.4271, 0.6056], ["H", "2i", 0.1835, 0.9963, 0.8677], ["H", "2i", 0.2554, 0.6683, 0.5405], ["H", "2i", 0.2793, 0.9528, 0.5743], ["H", "2i", 0.2908, 0.3711, 0.1015], ["H", "2i", 0.2966, 0.567, -0.01], ["H", "2i", 0.3445, 0.2205, 0.5918], ["H", "2i", 0.4768, 0.4957, 0.3197], ["H", "2i", 0.5108, 0.1268, 0.9061], ["Cl", "2i", 0.0544, 0.2122, 0.8731], ["Cl", "2i", 0.2055, 0.858, 0.3886], ["Cl", "2i", 0.2828, 0.2634, 0.4214], ["Cl", "2i", 0.3251, 0.1076, 0.1307]], "relaxed_in": "r²SCAN+rVV10", "starting_structure": "a measured one from the Crystallography Open Database"}, "values": {"filled_shells": {"Cu 3d": {"electrons_per_atom": 9.3, "centre_eV": -1.93, "lower_mark_eV": -3.5, "upper_mark_eV": -0.4}, "C 2p": {"electrons_per_atom": 2.6, "centre_eV": -5.31, "lower_mark_eV": -9.4, "upper_mark_eV": -1.8}, "N 2p": {"electrons_per_atom": 3.3, "centre_eV": -6.65, "lower_mark_eV": -10.8, "upper_mark_eV": -1.9}, "H 1s": {"electrons_per_atom": 0.6, "centre_eV": -6.47, "lower_mark_eV": -10.2, "upper_mark_eV": -4.0}, "Cl 3p": {"electrons_per_atom": 5.6, "centre_eV": -1.66, "lower_mark_eV": -3.4, "upper_mark_eV": -0.5}}, "shares_within_0.3_eV_of_the_valence_band_top_percent": {"Cl 3p": 52, "Cu 3d": 22, "C 2p": 17, "N 2p": 8, "the rest": 2}, "shares_within_0.3_eV_of_the_conduction_band_bottom_percent": {"Cu 3d": 51, "Cl 3p": 44, "C 2p": 1, "the rest": 3}, "shares_of_the_highest_filled_state_percent": {"Cl 3p": 62, "Cu 3d": 21, "C 2p": 10, "N 2p": 5, "the rest": 2}, "shares_of_the_lowest_empty_state_percent": {"Cu 3d": 51, "Cl 3p": 43, "C 2p": 2, "the rest": 3}}, "ground_state": {"method": "r²SCAN+rVV10", "program": "our DFT code", "energy_above_hull_meV_per_atom": 213, "magnetic_order": "antiferromagnetic", "kind_of_order_is_decided_in_this_method": false}, "notes_on_the_results": {"notes": ["What a shell has below the lowest energy that is counted, as in the 2s bands of N, O and F, is left out, so its count can be short. That limit may run through a band here, so the marks and centres of N 2p and H 1s may depend on it.", "The remaining notes are on the crystal's structure and ground state.", "Its volume ends 6% smaller and its cell's a ends 7% shorter than in the measured structure from which it began. The calculation leaves out thermal and zero-point expansion.", "The magnetic order is undecided, since the lowest states are too close to rank with confidence.", "The gap depends on the order: in r²SCAN+rVV10 and on the same k-points, another state, with a net moment of 1.0 μB per formula unit, has a gap that is 0.08 eV narrower."]}, "run_times": {"this_property": ["Our DFT code, r²SCAN+rVV10 single point with density of states (58 atoms, 48 k-points, 280-point k-mesh for the density of states, spin-polarised): 17 min on 16 vCPUs (Intel Xeon)."]}}